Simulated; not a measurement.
{"formula": "Nb3Sn", "space_group": "Pm-3n", "property": "sound speeds, the Debye temperature, and rough estimates of the thermal conductivity", "method": {"name": "Christoffel's equation for sound, starting from the crystal as relaxed in r²SCAN+D4", "program": "dft", "in_general": "The elastic constants, from strained cells in the ground state's own method, give the speeds and the Debye temperature. Cahill's model gives the conductivity of a glass, and Slack's formula a rough one for the crystal, with no scattering calculated and the anharmonicity guessed from Poisson's ratio. In our test on 51 measured crystals, with r²SCAN's elastic constants, Slack's was typically off by a factor of 2.6, either way. The ground state's own program gives the stresses. Our own scripts fit the elastic constants to them, and apply the published formulas."}, "caution": "Some of these results are doubtful; see the notes after them.", "values": {"longitudinal_sound_speed_of_a_polycrystal_in_km/s": null, "shear_sound_speed_of_a_polycrystal_in_km/s": null, "Debye_mean_of_the_sound_speeds_in_km/s": null, "highest_sound_speed_in_any_direction_in_km/s": null, "lowest_sound_speed_in_any_direction_in_km/s": null, "acoustic_impedance_of_a_polycrystal_in_MRayl": null, "Debye_temperature_from_the_elastic_constants_in_K": null, "least_lattice_thermal_conductivity_at_300_K_by_Cahill's_model_in_W/(m_K)": null, "lattice_thermal_conductivity_at_300_K_by_Slack's_formula_in_W/(m_K)": null}, "structure": {"cell": {"a": 5.294}, "sites": [["Nb", "6c", 0.25, 0, 0.5], ["Sn", "2a", 0, 0, 0]], "relaxed_in": "r²SCAN+D4", "starting_structure": "a measured one from the Crystallography Open Database"}, "notes_on_the_results": {"notes": ["Sound, from the elastic constants by the DFT code's r²SCAN+D4: not settled. A strained cell lies 1.4 meV per atom lower than it would if its stress were linear in the strain, so the stresses give no reliable elastic constants. That can happen where a strain lets an open shell's orbitals or spins settle into another state, or where the crystal is near an instability."]}, "run_times": {"this_calculation": ["r²SCAN+D4 relaxation in a fixed cell for the elastic constants, 5 runs (8 atoms, 13×13×13 k-mesh, spin-polarised): from 26 s (1 step) to 4.2 min (7 steps) on 16 vCPUs (AMD EPYC), summing to 16 min.", "dftd4, D4 dispersion coefficients under strain (8 atoms): 2 s on 4 vCPUs (AMD EPYC).", "Together these used 4.2 vCPU-hours."]}}